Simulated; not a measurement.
{"formula": "NaTcH2Cl8", "space_group": "C2/m", "property": "magnetic ground state among collinear orders", "method": {"name": "r²SCAN+rVV10", "program": "dft", "known_error": "On oxides and halides that come out as metals without a U in our tests, it told rightly whether a magnet has a net moment or is an antiferromagnet in 25 of 44, and gave moments to 32 of 38 that have no magnetic order. Its competing phases and elements may have used any of our builds. Put on one zero, their energies agreed within 0.13 meV per atom in nine of ten, but about one magnetic run in fifty ended in another state."}, "notes": ["The moments are spins alone, and a site's is that within a sphere whose radius is about 0.4 of its atom's shortest bond. That holds only a third to three quarters of a 4d or 5d ion's spin.", "A label such as Cl1 counts that element's sites, in the structure's order.", "The polarisation is averaged over about 0.1 eV.", "Without a U, r²SCAN+rVV10 can turn an insulating oxide or halide with moments into a metal.", "r²SCAN+rVV10 can give a metal moments that are too large, or that the real one lacks, and can choose the wrong order."], "caution": "Some of these results are doubtful; see the notes after them.", "values": {"magnetic_order": "ferromagnetic", "kind_of_order_is_decided_in_this_method": false, "net_moment_μB_per_formula_unit": 2.0, "magnetisation_T": 0.088, "site_moments_μB": {"Tc": 1.48, "Cl1": -0.03, "Cl3": 0.03}, "spin_polarisation_at_fermi_level_percent": 100, "whole_band_gap_of_the_insulating_spin_eV": 1.62, "list_of_orders": [{"order": "parallel spins", "energy_meV_per_magnetic_atom": 0}, {"order": "spins opposed in none of the Tc–Tc pairs at 6.02 Å and all at 7.69 Å", "energy_meV_per_magnetic_atom": 0.2}, {"order": "spins opposed in 1/4 of the Tc–Tc pairs at 6.02 Å and none at 7.69 Å", "energy_meV_per_magnetic_atom": 11.8}, {"order": "spins opposed in half of the Tc–Tc pairs at 6.02 Å and all at 7.69 Å", "energy_meV_per_magnetic_atom": 21}, {"order": "spins opposed in all of the Tc–Tc pairs at 6.02 Å and none at 7.69 Å", "energy_meV_per_magnetic_atom": 28}]}, "structure": {"cell": {"a": 9.655, "b": 7.179, "c": 7.694, "beta": 92.55}, "sites": [["Na", "2a", 0, 0, 0], ["Tc", "2c", 0, 0, 0.5], ["H", "4i", 0.2837, 0, 0.8122], ["Cl", "4i", 0.2388, 0, 0.5071], ["Cl", "4i", 0.2904, 0, 0.9812], ["Cl", "8j", 0.0038, 0.2315, 0.7124]], "relaxed_in": "r²SCAN+rVV10", "starting_structure": "a calculated one from the Alexandria database"}, "ground_state": {"method": "r²SCAN+rVV10", "program": "dft", "energy_above_hull_meV_per_atom": 34}, "notes_on_the_results": {"notes": ["By their coarse meshes of k-points, the list's energies can be several meV off.", "The crystal's relaxation began in space group P-1 with 12 atoms in the primitive cell, and ended within 0.03 Å of the higher symmetry of space group C2/m.", "The magnetic order is undecided, since the lowest states are too close to rank with confidence. One of them has opposed spins and no net moment, and the values are for another.", "This is the lowest state found from 12 collinear starts. The list's distances and energies, per Tc, are from rougher runs with fewer k-points, on the structure relaxed from parallel spins. With the two compared states relaxed and with the full k-points, the best other state lies 0.1 meV per Tc higher. The list leaves out further states, from +21 up.", "It is a half-metal, with its gap in the minority spin."]}}